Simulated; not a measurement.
{"formula": "BaSi6ON8", "space_group": "Imm2", "property": "Pockels effect", "method": {"name": "r²SCAN perturbation theory for χ⁽²⁾, the Raman tensors, the Born charges and the vibrations at Γ, in a clamped cell at 0 K and at low optical frequency", "program": "The DFT code for χ⁽²⁾, the Raman tensors and the refractive indices for the vibrations, the Born charges and the clamped permittivity for the crystal's structure, with our own scripts for combining those by Veithen, Gonze and Ghosez's formula", "known_error": "In our tests on ten bulk crystals with gaps over 1.5 eV in r²SCAN, a main entry was typically 16% from the measured one and 0.6 to 1.3 times it, but three or four times off against films of AlN and GaN, and other entries were rougher."}, "notes": ["r is in Voigt's notation, with x, y and z along a, b and c. Symmetry gives the entries that aren't listed, and all change sign in the inverted crystal.", "Each largest value is over all polarisations of the light and directions of the field. The field's sense, which isn't given, is the one that makes r positive, and its parts' signs follow that.", "A field E changes the refractive index n by −n³rE/2.", "The remaining notes are on the crystal's structure and ground state.", "The gap in r²SCAN is typically 20 to 30% too narrow, by our tests."], "structure": {"cell": {"a": 8.12, "b": 9.717, "c": 4.841}, "sites": [["Ba", "2a", 0, 0, 0], ["Si", "4d", 0, 0.339, 0.4615], ["Si", "8e", 0.1959, 0.3406, 0.9653], ["O", "2b", 0, 0.5, 0.379], ["N", "4c", 0.2282, 0, 0.4356], ["N", "4d", 0, 0.3121, 0.8111], ["N", "8e", 0.1747, 0.2776, 0.3037]], "relaxed_in": "r²SCAN", "starting_structure": "a calculated one from the Materials Project"}, "values": {"largest_r_pm_per_V": 1.14, "largest_n3r_pm_per_V": 9.1, "largest_n3r_over_the_permittivity_along_the_field_pm_per_V": 0.78, "of_the_largest_r": {"light_polarised": "at θ = 51° from z and φ = 90° from x", "field": "at θ = 48° from z and φ = 90° from x", "electrons_part_pm_per_V": 0.19, "ions_part_pm_per_V": 0.95, "clamped_permittivity_along_the_field": 11.7, "vibrations_that_give_most": [{"frequency_cm-1": 78, "part_pm_per_V": 0.61, "kinetic_energy": "67% on Ba, 18% on Si and 14% on N"}, {"frequency_cm-1": 76, "part_pm_per_V": 0.45, "kinetic_energy": "68% on Ba, 16% on Si and 14% on N"}]}, "r_pm_per_V": {"r23": 0.92, "r42": 0.86, "r33": 0.55, "r51": -0.25, "r13": 0.04}, "electrons_parts_pm_per_V": {"r23": 0.26, "r42": 0.26, "r33": -0.38, "r51": 0.12, "r13": 0.12}, "ions_parts_pm_per_V": {"r23": 0.65, "r42": 0.59, "r33": 0.93, "r51": -0.37, "r13": -0.08}, "refractive_indices_for_light_polarised": {"along a": 1.99, "along b": 1.997, "along c": 2.005}}, "ground_state": {"method": "r²SCAN", "program": "dft", "energy_above_hull_meV_per_atom": 0, "magnetic_order": "none"}, "notes_on_the_results": {"notes": ["The electrons' response keeps r²SCAN's own gap, which is about 4.8 eV on its k-mesh, though a mesh can miss the band edges. The cell is clamped, as above its acoustic resonances, so the part that a piezoelectric strain adds is left out.", "The product n³r is largest for about the same light and field as r.", "The ratio of n³r to the clamped permittivity along the field is largest for about the same light and field as r.", "The structure was relaxed with older ones. The vibrations and the Born charges have the older ones too."]}, "run_times": {"this_property": ["r²SCAN DFPT Γ-point phonons, permittivity and Born charges with their ground state (16 atoms, 45 k-points, further k-points of its own for the field's response): 31 s on 16 vCPUs (AMD EPYC).", "r²SCAN DFPT Raman tensors and χ⁽²⁾ with their ground state (16 atoms, 24 k-points, further k-points of its own for the field's response): 45 s on 16 vCPUs (Intel Xeon).", "Together these used 20 vCPU-minutes."]}}